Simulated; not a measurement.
{"step": "CpH* → (Cp)* + H*", "abbreviations": {"CpH": "cyclopentadiene, C5H6", "Cp": "cyclopentadienyl, C5H5"}, "face": "Mo(111)", "about": "Part of a network of reactions for the thermal atomic layer deposition of Mo on itself. The slab was cut from the crystal at rev-vdW-DF2's lattice (a = 3.149 Å), and is 9.7 Å thick, with its lowest 50% of atoms held. In rev-vdW-DF2 its surface energy is 8% above that of the lowest face that was tried, (110). In rev-vdW-DF2's tests of this slab with Cl, CO and an adatom, a finer k-mesh than the energies' moved an energy of adsorption by up to 0.03 eV (1.5%), a wider cell (where the site was the same) by 0.010 eV (0.6%), and more held layers by 0.06 eV (3.7%), where the percentages are of those energies' mean size.", "method": "Plane-wave PAW DFT in our DFT code. rev-vdW-DF2 made the structures and vibrations, from starts that learned potentials proposed, and r²SCAN+rVV10, optB88-vdW and RPBE are single points on those structures. optB88-vdW is close kin to rev-vdW-DF2, so their agreement shows little, and RPBE has no dispersion, so it binds large fragments too weakly. A star marks what is adsorbed. Each fragment is alone in its cell on a clean face, where a film that grows is crowded and rough. Energies are electronic, with no zero-point energy unless they say so. The slab is Mo84, with its lowest 42 atoms held, in a cell of 1.20 nm² by 27.5 Å, with a dipole correction. Its k-mesh is 2×2 shifted for structures and 3×3 shifted for energies, which are extrapolated from a Gaussian smearing of 0.2 eV. Each energy had a search for lower electronic states. rev-vdW-DF2's also tested for a magnet, and the other methods have spin only where it found one. Wavenumbers are with the slab held still, so by the reduced mass the stretch of a bond to one of its atoms is too low, by up to about half where that atom is much the lighter. Reactants and products are each at their lowest found, and apart, from runs that aren't among those timed here. Free molecules and solids were relaxed in rev-vdW-DF2 too, in cells and meshes of their own, and each method has one cutoff for them and the slab. Atoms count as bonded within 1.22 times the sum of their covalent radii plus 0.1 Å, and hollows of different stacking aren't told apart.", "search": "The learned potential PET-MAD began 18 scans and 40 guesses with the bonds half made, and refined the lowest, which it also tried at 24 other places. Another learned potential climbed from 32 copies of the lowest tops. DFT tried 2 of the lowest paths, and a lower one may exist. Moves between sites and conformers are taken to be faster than the step. One calculator jumped between all these structures, which is the likely cause of any warning on its trajectory's energy.", "known_errors": ["Against 15 barriers of small molecules on Ru, Rh, Ir and NiAl, derived from measurements (three are those of functionals that match molecular beams, one of them RPBE), the mean absolute error was 0.41 eV (46% of the mean size) in rev-vdW-DF2, 0.50 (55%) in r²SCAN+rVV10, 0.35 (39%) in optB88-vdW and 0.16 (18%) in RPBE. On average rev-vdW-DF2 put the 7 from the gas 0.56 eV (77%) too low, the 5 splittings on the surface 0.29 eV (31%) too low and the 3 recombinations 0.28 eV (22%) too high. In rev-vdW-DF2, 29 differences between them of over 0.2 eV (0.87 on average) were 58% off, and 86% had the right sign. So rev-vdW-DF2 missed our pass mark (0.2 eV and 25%, with differences under 50% off and 85% right in sign). RPBE met it. Trends between faces are barely tested. No measured case had a halogen, a precursor or a large ligand, or was on Mo or a silicide.", "A random 162 steps were searched again on PET-MAD alone, about three times as hard and from another seed. In rev-vdW-DF2 its top was over 0.1 eV lower (about 14% of a typical barrier) in 24, and that much higher in 11. Only 10 of the lower ones were converged saddles that lead to the products, and those were at most 0.5 eV lower.", "As a test of the program alone, VASP made r²SCAN+rVV10 single points on the same structures for 1099 steps of smaller fragments without spin. Its barriers differed from our DFT code's by a mean 0.004 eV (0.6% of their mean size), and by at most 0.03."], "outcome": "The top is a saddle that was converged on DFT's forces, with a negative curvature along its mode. DFT relaxations from its two sides gave the structures before and after it. Those could stop at 0.05 eV/Å, so either may be a shelf and no true minimum.", "top_above_the_reactants_eV": {"rev-vdW-DF2": 0.43, "r²SCAN+rVV10": 0.45, "optB88-vdW": 0.51, "RPBE": 0.53, "range": "0.10 eV, 21% of their mean size (0.08 eV without RPBE)"}, "top_above_the_free_molecule_eV": {"rev-vdW-DF2": -1.88, "r²SCAN+rVV10": -2.14, "optB88-vdW": -1.72, "RPBE": -0.47, "range": "1.67 eV, 108% of their mean size (0.42 eV without RPBE)", "signs": "agree"}, "reaction_energy_eV": {"rev-vdW-DF2": -0.65, "r²SCAN+rVV10": -0.7, "optB88-vdW": -0.69, "RPBE": -0.8, "range": "0.15 eV, 21% of their mean size (0.05 eV without RPBE)", "signs": "agree"}, "rates": {"about": "By transition-state theory, at kT/h over the highest in free energy of the top and the two sides, with no tunnelling, diffusion or count of equivalent paths. Where two fragments meet, a constant is per site, and is to be multiplied by both coverages. The adsorbate's atoms vibrate harmonically on a rigid slab, with imaginary modes and those under 50 cm⁻¹ raised to that, which understates the entropy of what is loosely bound.", "°C": [200, 300, 400], "forward": {"rev-vdW-DF2_zero_point_change_to_the_top_eV": -0.16, "rev-vdW-DF2_prefactor_over_the_top_at_300_°C_per_s": "7.4e+12", "log10_rate_constant_per_s": {"rev-vdW-DF2": [10.0, 10.6, 11.0], "r²SCAN+rVV10": [9.7, 10.4, 10.8], "optB88-vdW": [9.1, 9.9, 10.4], "RPBE": [8.9, 9.6, 10.2], "range": [1.1, 1.0, 0.8], "range_without_RPBE": [0.9, 0.7, 0.6]}}, "backward": {"rev-vdW-DF2_zero_point_change_to_the_top_eV": -0.11, "rev-vdW-DF2_prefactor_over_the_top_at_300_°C_per_s": "9.5e+11", "log10_rate_constant_per_s": {"rev-vdW-DF2": [1.7, 3.5, 4.8], "r²SCAN+rVV10": [0.9, 2.8, 4.2], "optB88-vdW": [0.3, 2.4, 3.8], "RPBE": [-1.1, 1.2, 2.8], "range": [2.8, 2.3, 2.0], "range_without_RPBE": [1.4, 1.1, 1.0]}}, "from_the_gas": {"about": "Of an ideal gas that is trapped at every collision, and then either leaves or takes this step, on 15 sites a nm².", "collisions_per_site_and_s_at_10_Pa": [9900.0, 9000.0, 8300.0], "log10_chance_per_collision": {"rev-vdW-DF2": [0.0, 0.0, 0.0], "r²SCAN+rVV10": [0.0, 0.0, 0.0], "optB88-vdW": [0.0, 0.0, 0.0], "RPBE": [0.0, -0.1, -0.4], "range": [0.0, 0.1, 0.4], "range_without_RPBE": [0.0, 0.0, 0.0]}}}, "in_rev-vdW-DF2": {"apart": {"CpH*": "C to 1 Mo (×2); C to 2 Mo (×2)", "(Cp)*": "C to 1 Mo (×5)", "H*": "H to 2 Mo"}, "along_the_path": {"before": {"eV_against_the_top_on_the_structures_mesh": -0.44, "parting_C7–H8_Å": 1.1, "bonded": "C to 1 Mo (×2); C to 2 Mo (×2)"}, "top": {"eV_against_the_top_on_the_structures_mesh": 0.0, "parting_C7–H8_Å": 1.5, "bonded": "C to 1 Mo (×3); C to 2 Mo (×2); H to 1 Mo"}, "after": {"eV_against_the_top_on_the_structures_mesh": -0.53, "parting_C7–H8_Å": 2.64, "bonded": "C to 1 Mo (×2); C to 2 Mo (×2); H to 1 Mo; H to 3 Mo"}}, "at_the_top": {"bonds_to_the_slab_Å": {"C1–Mo(s)": [2.69], "C3–Mo(s)": [2.28, 2.45], "C5–Mo(s)": [2.28, 2.42], "C7–Mo(s)": [2.43], "H8–Mo(s)": [1.88], "C10–Mo(s)": [2.29]}, "own_bonds_Å": {"C1–C3": 1.47, "C3–C5": 1.52, "C5–C7": 1.51, "C1–C10": 1.4, "C7–C10": 1.46}, "bader_charge_e": -0.99, "bader_charges_e": {"C1": -0.08, "C3": -0.31, "C5": -0.32, "C7": -0.1, "C10": -0.18}, "work_function_eV": {"clean": 4.27, "with_it": 3.82}, "d_band_centre_of_the_bonded_atoms_when_clean_eV": -0.12, "largest_move_of_a_slab_atom_Å": 0.15, "wavenumbers_cm-1": "988i 122 140 186 227 318 344 486 556 687 705 727 755 784 821 865 918 943 969 984 1007 1049 1133 1166 1241 1314 1407 1449 2726 2783 3036 3076 3112", "structure_Å": "C1 0.00 0.00 2.04; H2 -0.66 0.84 2.22; C3 -0.46 -1.31 1.56; H4 -1.35 -1.76 2.05; C5 0.78 -2.18 1.51; H6 0.68 -3.15 2.07; C7 1.93 -1.31 1.95; H8 2.88 -1.15 0.80; H9 2.75 -1.74 2.53; C10 1.36 -0.02 2.35; H11 1.90 0.78 2.86; Mo(s) 1.89 0.32 0.15; Mo(s) 0.14 -1.66 -0.61; Mo(s) -2.38 -1.14 0.06; Mo(s) 1.08 -4.11 0.06"}}, "notes": ["No barrier was sought between the gas and its adsorbed state."], "run_times": ["a search for a fragment's poses with the learned potential PET-MAD (95 atoms): 360 s on 16 vCPUs (Intel Xeon).", "a search for a step's saddles with the learned potential PET-MAD (95 atoms): 338 s on 16 vCPUs (AMD EPYC).", "rev-vdW-DF2 search for a saddle and its ends in our DFT code, with the learned potential PET-MAD choosing the steps (95 atoms): 949 s on 16 vCPUs (AMD EPYC).", "rev-vdW-DF2 relaxation of a slab in our DFT code (84 atoms): 71 s on 16 vCPUs (Intel Xeon).", "rev-vdW-DF2 single point on a slab in our DFT code, with a search for lower electronic states, 3 runs (84 to 95 atoms): 73 to 677 s each on 16 vCPUs (AMD EPYC, Intel Xeon).", "r²SCAN+rVV10 single point on a slab in our DFT code, with a search for lower electronic states, 2 runs (84 to 95 atoms): 220 to 475 s each on 16 vCPUs (AMD EPYC, Intel Xeon).", "optB88-vdW single point on a slab in our DFT code, with a search for lower electronic states, 2 runs (84 to 95 atoms): 70 to 145 s each on 16 vCPUs (AMD EPYC).", "RPBE single point on a slab in our DFT code, with a search for lower electronic states, 2 runs (84 to 95 atoms): 80 to 93 s each on 16 vCPUs (AMD EPYC).", "searches for saddles and their ends with a learned potential, and not DFT (95 atoms): 11 s on one shared H100.", "rev-vdW-DF2 force constants of an adsorbate by finite differences in our DFT code, 2 runs (95 atoms): 861 to 943 s each on 16 vCPUs (AMD EPYC)."]}